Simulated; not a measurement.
{"formula": "Y5Mg13Cu5", "space_group": "Cmcm", "property": "Bader charges", "method": {"name": "r²SCAN, with Bader's analysis of the density", "program": "our DFT code", "known_error": "In our tests on over 100 crystals, our DFT code's and VASP's mean charges of an element differed by 0.01 e in the median, and by about 0.3 e at most, in perchlorates, where our DFT code's match a calculation with all the electrons."}, "notes": ["Sites are numbered by element in the order of the structure's list, and are given only where an element's atoms differ by 0.05 e or more.", "A Bader charge is not an oxidation state: in a salt it's usually smaller, and in an alloy it also counts how the atoms share the space.", "Our own script averages the atoms' charges, and gives any maximum of the density on a bond between two like atoms of a non-metal or metalloid to those atoms.", "Electrons between the atoms, as in an electride, count as an atom's unless the density has a maximum there."], "values": {"mean_charges_e": {"Y": 1.45, "Mg": 0.63, "Cu": -3.1}, "charges_of_unlike_sites_e": {"Y1": 1.52, "Y2": 1.4, "Y3": 1.47, "Mg1": 0.71, "Mg2": 0.39, "Mg3": 0.96, "Mg4": 1.29, "Mg5": 0.23, "Mg6": 0.28, "Mg7": 0.6, "Mg8": 0.69, "Cu1": -3.14, "Cu2": -3.03, "Cu3": -3.16}, "mean_basin_volumes_Å3": {"Y": 19.0, "Mg": 16.0, "Cu": 39.8}}, "structure": {"cell": {"a": 4.07, "b": 19.167, "c": 25.705}, "sites": [["Y", "4c", 0, 0.445, 0.25], ["Y", "8f", 0, 0.3252, 0.6436], ["Y", "8f", 0, 0.485, 0.1064], ["Mg", "4a", 0, 0, 0], ["Mg", "4c", 0, 0.1931, 0.25], ["Mg", "4c", 0, 0.8064, 0.25], ["Mg", "8f", 0, 0.0542, 0.1893], ["Mg", "8f", 0, 0.1497, 0.5712], ["Mg", "8f", 0, 0.2326, 0.0456], ["Mg", "8f", 0, 0.3154, 0.1576], ["Mg", "8f", 0, 0.3832, 0.5171], ["Cu", "4c", 0, 0.6005, 0.25], ["Cu", "8f", 0, 0.0927, 0.6706], ["Cu", "8f", 0, 0.0958, 0.0856]], "relaxed_in": "r²SCAN", "starting_structure": "a calculated one from the Materials Project"}, "ground_state": {"method": "r²SCAN", "program": "our DFT code", "energy_above_hull_meV_per_atom": 0, "magnetic_order": "none"}, "run_times": {"this_property": ["Our DFT code, r²SCAN single point with Bader charges (46 atoms, 90 k-points): 2.1 min on 16 vCPUs (AMD EPYC)."]}}